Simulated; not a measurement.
{"formula": "Sc2FePt9", "space_group": "P4/mmm", "property": "magnetic ground state among collinear orders", "method": {"name": "r²SCAN", "program": "dft", "known_error": "On metals of V to Ni other than oxides and halides in our tests, it told rightly whether a magnet has a net moment or is an antiferromagnet in 82 of 96, made strong magnets' net moments 14% too large on average, and gave moments to 13 of 22 that have no magnetic order. Its competing phases and elements may have used any of our builds. Put on one zero, their energies agreed within 0.13 meV per atom in nine of ten, but about one magnetic run in fifty ended in another state."}, "notes": ["The moments are spins alone, and a site's is that within a sphere whose radius is about 0.4 of its atom's shortest bond.", "A label such as Pt1 counts that element's sites, in the structure's order.", "The values with spin–orbit coupling rest on a further run, with no atom moved and the spins started along c. All the others leave it out.", "The polarisation is averaged over about 0.1 eV.", "Moments that are too large can reverse the polarisation's sign, as they do in iron.", "r²SCAN puts the magnetic metals Cr, Fe and Co too low in energy beside many of their compounds, so one that has been made can seem unstable, most of all where that element is among its competing phases.", "In our tests r²SCAN made most magnetic metals' net moments too large, a few by over half. A weak moment can be several times too large, and even a large one may not be real."], "caution": "Some of these results are doubtful; see the notes after them.", "values": {"magnetic_order": "ferromagnetic", "kind_of_order_is_decided_in_this_method": true, "net_moment_μB_per_formula_unit": 5.13, "magnetisation_T": 0.32, "site_moments_μB": {"Fe": 3.63, "Pt1": 0.34, "Pt2": 0.06, "Pt3": 0.1, "Pt4": 0.26}, "spin_polarisation_at_fermi_level_percent": 4, "with_spin_orbit": {"sizes_of_spin_moments_μB": {"Fe": 3.63, "Pt": {"from": 0.07, "to": 0.33}}, "net_spin_moment_μB_per_formula_unit": 5.19}, "without_it_on_the_same_k_points": {"sizes_of_spin_moments_μB": {"Fe": 3.63, "Pt": {"from": 0.08, "to": 0.35}}, "net_spin_moment_μB_per_formula_unit": 5.27}, "list_of_orders": [{"order": "parallel spins", "energy_meV_per_magnetic_atom": 0}, {"order": "spins opposed in all of the Fe–Fe pairs at 3.95 Å and all at 11.83 Å", "energy_meV_per_magnetic_atom": 2.8}, {"order": "spins opposed in none of the Fe–Fe pairs at 3.95 Å and all at 11.83 Å", "energy_meV_per_magnetic_atom": 5.2}, {"order": "spins opposed in all of the Fe–Fe pairs at 3.95 Å and none at 11.83 Å", "energy_meV_per_magnetic_atom": 8.2}]}, "structure": {"cell": {"a": 3.952, "c": 11.832}, "sites": [["Sc", "2g", 0, 0, 0.3311], ["Fe", "1a", 0, 0, 0], ["Pt", "1c", 0.5, 0.5, 0], ["Pt", "2e", 0, 0.5, 0.5], ["Pt", "2h", 0.5, 0.5, 0.3304], ["Pt", "4i", 0, 0.5, 0.1601]], "relaxed_in": "r²SCAN", "starting_structure": "a calculated one from the Alexandria database"}, "ground_state": {"method": "r²SCAN", "program": "dft", "energy_above_hull_meV_per_atom": 4}, "notes_on_the_results": {"notes": ["By their coarse meshes of k-points, the list's energies can be several meV off.", "This is the lowest state found from nine collinear starts. The list's distances and energies, per Fe, are from rougher runs with fewer k-points, on the structure relaxed from parallel spins. With the two compared states relaxed and with the full k-points, the best other state lies 4.5 meV per Fe higher. The list leaves out further states, from +14.7 up."]}}